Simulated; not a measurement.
{"formula": "Ni(N2H4)3(NO3)2", "space_group": "P-3c1", "property": "band gap and magnetic moments under pressure", "method": {"name": "r²SCAN+rVV10, from cells of slightly less and more volume with the shape and atoms relaxed, at 0 K", "program": "dft", "known_error": "In our tests of r²SCAN on nine mostly stiff crystals without moments, the gap's dE/d ln V was on average 1.0 eV from the measured one and its dE/dP 7 meV per GPa, though a soft crystal's error per GPa can be many times that, and those tests say nothing of a magnet's slopes."}, "notes": ["Its molecules, chains or layers are only weakly bound to one another, so the modulus, and any slope per GPa, is rough.", "The remaining notes are on the crystal's structure and ground state.", "Without a U, the gap in r²SCAN+rVV10 of a compound with moments on an open d shell can be several times too narrow.", "r²SCAN+rVV10 can choose the wrong magnetic order, or give one to a crystal that really has none."], "values": {"gap_slope_with_pressure_meV_per_GPa": -171, "gap_slope_with_log_volume_eV": 7.45, "least_direct_gap_slope_with_log_volume_eV": 7.56, "log_moment_slope_with_log_volume": -0.03, "hydrostatic_bulk_modulus_GPa": 43.7}, "structure": {"cell": {"a": 8.02, "c": 7.428}, "sites": [["Ni", "2b", 0, 0, 0], ["O", "12g", 0.1581, 0.5411, 0.1243], ["N", "4d", "1/3", "2/3", 0.1239], ["N", "12g", 0.0461, 0.2367, 0.8378], ["H", "12g", 0.006, 0.3254, 0.8999], ["H", "12g", 0.1346, 0.3238, 0.3111]], "relaxed_in": "r²SCAN+rVV10", "starting_structure": "a measured one from the Crystallography Open Database"}, "ground_state": {"method": "r²SCAN+rVV10", "program": "dft", "energy_above_hull_meV_per_atom": 377, "band_gap_eV": 2.66, "magnetic_order": "antiferromagnetic"}, "notes_on_the_results": {"notes": ["With 2% less and more volume (steps of 0.02 in ln V), and the shape and atoms relaxed, in the same magnetic order, the pressure changes by +0.92 and −0.82 GPa, which is a bulk modulus of 43.7 GPa. Each 1% of volume changes a by 0.34% and c by 0.32%.", "The r²SCAN+rVV10 gap changes by −149 meV when squeezed and by +148 meV when stretched, so dE/d ln V is 7.45 eV and dE/dP is −170.6 meV per GPa.", "The least direct gap changes by −151 meV when squeezed and by +151 meV when stretched, so its dE/d ln V is 7.56 eV and its dE/dP is −173.1 meV per GPa.", "The integral of the spin density's size, which is 0.08 μB per atom, changes by +0.07% when squeezed and by −0.07% when stretched, so d ln m/d ln V is −0.03."]}, "run_times": {"this_property": ["r²SCAN+rVV10 relaxation in a fixed cell, 5 runs (54 atoms, 5×5×5 k-mesh, spin-polarised): from 16 s (1 step) to 51 s (5 steps) on 16 vCPUs (AMD EPYC), summing to 3.3 min.", "r²SCAN+rVV10 single point with band energies, 3 runs (54 atoms, 5×5×5 k-mesh, bands at 18 k-points, spin-polarised): 18 to 36 s each on 16 vCPUs, summing to 78 s.", "Together these used 73 vCPU-minutes."]}}